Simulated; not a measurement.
{"formula": "Hg2Nb2O7", "space_group": "Fd-3m", "property": "infrared spectrum", "method": {"name": "r²SCAN, from the harmonic vibrations at Γ and the Born charges", "program": "dft", "known_error": "In our tests of r²SCAN on 200 measured infrared and Raman lines of 41 crystals, half of the frequencies were within 1.6% and nine in ten within 7%, soft ones worst, but no intensity was compared with a measurement."}, "notes": ["By symmetry, the optical modes are A1g + Eg + 4T2g, seen in Raman spectra alone; 7T1u, seen in infrared spectra alone; and 3A2u + 3Eu + 2T1g + 4T2u, seen in neither.", "Only a few kinds of bond are examined in naming a mode's motion, so it may also stretch others.", "The lines are at their harmonic, transverse frequencies, and a negative one is imaginary. Stability away from Γ wasn't calculated. Intensities are areas, averaged over directions and for a mole of the formula as it's written. A relative one has the largest as 100, and is null where symmetry forbids the line. Only the main shares of the kinetic energy are given.", "The values leave out spin–orbit coupling."], "caution": "Some of these results are doubtful; see the notes after them.", "structure": {"origin_choice": 2, "cell": {"a": 10.483}, "sites": [["Hg", "16c", 0, 0, 0], ["Nb", "16d", 0.5, 0.5, 0.5], ["O", "8a", 0.125, 0.125, 0.125], ["O", "48f", 0.4351, 0.125, 0.125]], "relaxed_in": "r²SCAN", "starting_structure": "a calculated one from the Materials Project"}, "values": {"infrared_active_lines": 7, "strongest_line_cm-1": null, "as_calculated_for_the_unstable_structure": {"strongest_line_cm-1": null, "its_intensity_km_per_mol": null, "total_intensity_km_per_mol": 24389, "highest_polar_longitudinal_frequency_cm-1": 700, "lines": [{"frequency_cm-1": -109, "symmetry": "T1u", "relative_intensity": 100, "raman_active": false, "kinetic_energy": "O 53%, Nb 43%", "motion": "stretches Nb–O"}, {"frequency_cm-1": -54, "symmetry": "T2u", "relative_intensity": null, "raman_active": false, "kinetic_energy": "Nb 91%"}, {"frequency_cm-1": 59, "symmetry": "Eu", "relative_intensity": null, "raman_active": false, "kinetic_energy": "Hg 98%"}, {"frequency_cm-1": 59, "symmetry": "T2u", "relative_intensity": null, "raman_active": false, "kinetic_energy": "Hg 91%"}, {"frequency_cm-1": 68, "symmetry": "T1u", "relative_intensity": 3, "raman_active": false, "kinetic_energy": "Hg 40%, Nb 38%, O 22%"}, {"frequency_cm-1": 84, "symmetry": "T1u", "relative_intensity": 2, "raman_active": false, "kinetic_energy": "Hg 93%"}, {"frequency_cm-1": 149, "symmetry": "A2u", "relative_intensity": null, "raman_active": false, "kinetic_energy": "Hg 100%"}, {"frequency_cm-1": 153, "symmetry": "Eu", "relative_intensity": null, "raman_active": false, "kinetic_energy": "O 64%, Nb 35%"}, {"frequency_cm-1": 184, "symmetry": "T2u", "relative_intensity": null, "raman_active": false, "kinetic_energy": "O 100%"}, {"frequency_cm-1": 209, "symmetry": "T1g", "relative_intensity": null, "raman_active": false, "kinetic_energy": "O 100%"}, {"frequency_cm-1": 234, "symmetry": "T1u", "relative_intensity": 0, "raman_active": false, "kinetic_energy": "O 98%"}, {"frequency_cm-1": 268, "symmetry": "T2g", "relative_intensity": null, "raman_active": true, "kinetic_energy": "O 100%"}, {"frequency_cm-1": 277, "symmetry": "T2g", "relative_intensity": null, "raman_active": true, "kinetic_energy": "O 100%"}, {"frequency_cm-1": 292, "symmetry": "Eg", "relative_intensity": null, "raman_active": true, "kinetic_energy": "O 100%"}, {"frequency_cm-1": 316, "symmetry": "A2u", "relative_intensity": null, "raman_active": false, "kinetic_energy": "O 78%, Nb 21%"}, {"frequency_cm-1": 337, "symmetry": "T1u", "relative_intensity": 46, "raman_active": false, "kinetic_energy": "Nb 68%, O 30%"}, {"frequency_cm-1": 364, "symmetry": "A2u", "relative_intensity": null, "raman_active": false, "kinetic_energy": "Nb 79%, O 21%"}, {"frequency_cm-1": 385, "symmetry": "T1u", "relative_intensity": 3, "raman_active": false, "kinetic_energy": "O 91%"}, {"frequency_cm-1": 421, "symmetry": "Eu", "relative_intensity": null, "raman_active": false, "kinetic_energy": "Nb 63%, O 36%"}, {"frequency_cm-1": 429, "symmetry": "T2g", "relative_intensity": null, "raman_active": true, "kinetic_energy": "O 100%"}, {"frequency_cm-1": 487, "symmetry": "A1g", "relative_intensity": null, "raman_active": true, "kinetic_energy": "O 100%"}, {"frequency_cm-1": 494, "symmetry": "T1u", "relative_intensity": 19, "raman_active": false, "kinetic_energy": "O 86%", "motion": "stretches Nb–O"}, {"frequency_cm-1": 529, "symmetry": "T2u", "relative_intensity": null, "raman_active": false, "kinetic_energy": "O 99%", "motion": "stretches Nb–O"}, {"frequency_cm-1": 587, "symmetry": "T1g", "relative_intensity": null, "raman_active": false, "kinetic_energy": "O 100%", "motion": "stretches Nb–O"}, {"frequency_cm-1": 872, "symmetry": "T2g", "relative_intensity": null, "raman_active": true, "kinetic_energy": "O 100%", "motion": "stretches Nb–O"}]}}, "ground_state": {"method": "r²SCAN", "program": "dft", "energy_above_hull_meV_per_atom": 0, "magnetic_order": "none"}, "notes_on_the_results": {"notes": ["The mode at 109i cm⁻¹ would give the strongest line if its frequency were real. No line or strength counts as a value, since the structure is unstable.", "The Born charges, as means over directions and each element's atoms, are 2.80 for Hg, 8.79 for Nb and −3.31 for O. A line's dipole needn't follow from the mean Born charges, since their principal values run from −6.47 to −1.59 for O.", "An imaginary frequency means that in r²SCAN the crystal would distort along that vibration. Moving the atoms along the vibration at 109i cm⁻¹ would lower the space group to I4_1md, R3m or Ima2, or further, depending on how its components are combined.", "The remaining notes are on the crystal's structure and ground state.", "At its size, the gap in r²SCAN is typically 20 to 40% too narrow, by our tests, and can be under half the real one."]}, "run_times": {"this_property": ["r²SCAN DFPT Γ-point phonons, permittivity and Born charges with their ground state (22 atoms, 4×4×4 k-mesh, further k-points of its own for the field's response): 13 min on 4 vCPUs (AMD EPYC 7R43)."]}}